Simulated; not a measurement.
{"formula": "Cu5Ge4", "space_group": "C2", "property": "electric field gradients and quadrupole couplings", "method": {"name": "r²SCAN", "program": "dft", "known_error": "In our tests on 74 crystals, 83 quadrupole couplings of various elements lay typically 10% from the measured ones, and within 25% four times in five, though small ones can be far off."}, "caution": "Some of these results are doubtful; see the notes after them.", "values": {"sites": null}, "structure": {"cell": {"a": 11.808, "b": 6.812, "c": 9.849, "beta": 90.34}, "sites": [["Cu", "2a", 0, 0, 0], ["Cu", "4c", 0.0011, 0.3313, 0.8742], ["Cu", "4c", 0.0031, 0.3363, 0.6228], ["Cu", "4c", 0.1638, 0.8417, 0.874], ["Cu", "4c", 0.1661, 0.8407, 0.623], ["Cu", "4c", 0.1694, 0.8318, 0.378], ["Cu", "4c", 0.166, 0.8374, 0.1262], ["Cu", "4c", 0.1686, 0.1717, 0.7493], ["Ge", "2a", 0, 0.6444, 0], ["Ge", "2b", 0, 0.6679, 0.5], ["Ge", "4c", 0.0096, 0.9905, 0.2673], ["Ge", "4c", 0.1536, 0.4942, 0.2508], ["Ge", "4c", 0.1652, 0.5272, 0.7503], ["Ge", "4c", 0.1677, 0.1711, 0.4819], ["Ge", "4c", 0.178, 0.1805, 0.0153]], "relaxed_in": "r²SCAN", "starting_structure": "a guess, made by putting other elements into another crystal's structure, and relaxing or resizing it with learned potentials"}, "ground_state": {"method": "r²SCAN", "program": "dft", "energy_above_hull_meV_per_atom": 110, "magnetic_order": "none"}, "notes_on_the_results": {"notes": ["The gradients are for atoms at rest. Vzz is the tensor's principal value of largest size, in 10²¹ V/m², and η its asymmetry. C_Q is the size of eQVzz/h, for ⁶³Cu, which has spin 3/2 and Q = −220 mb (Stone, IAEA, INDC(NDS)-0833, 2021). A site's number counts its element's sites in the structure's order. None is given as a value, since a gradient at Cu didn't settle.", "At Cu1, Vzz = +1.23 at 90° to its shortest bond (to Ge) and η = 0.06, so ⁶³Cu has C_Q = 6.55 MHz and its NQR line at 3.28 MHz. A coarser mesh of k-points changes it by 21%.", "At Cu2, Vzz = −2.12 towards a neighbouring Cu and η = 0.60, so ⁶³Cu has C_Q = 11.3 MHz and its NQR line at 5.96 MHz.", "At Cu3, Vzz = −2.48 towards a neighbouring Cu and η = 0.34, so ⁶³Cu has C_Q = 13.2 MHz and its NQR line at 6.72 MHz. A coarser mesh of k-points changes it by 8%.", "At Cu4, Vzz = −2.09 towards a neighbouring Cu and η = 0.58, so ⁶³Cu has C_Q = 11.1 MHz and its NQR line at 5.86 MHz.", "At Cu5, Vzz = −2.63 towards a neighbouring Cu and η = 0.30, so ⁶³Cu has C_Q = 14.0 MHz and its NQR line at 7.11 MHz. A coarser mesh of k-points changes it by 6%.", "At Cu6, Vzz = −2.47 towards a neighbouring Cu and η = 0.51, so ⁶³Cu has C_Q = 13.1 MHz and its NQR line at 6.84 MHz. A coarser mesh of k-points changes it by 7%.", "At Cu7, Vzz = −2.28 at 17° to its shortest bond (to Cu) and η = 0.77, so ⁶³Cu has C_Q = 12.1 MHz and its NQR line at 6.63 MHz. A coarser mesh of k-points changes it by 7%.", "The gradient at Cu8 didn't settle, since its Vzz of about +1.16 changes by 0.37 on a coarser mesh of k-points.", "By Löwdin's projections, Cu3's d orbitals hold 9.69 electrons, and dxy + dx²−y² − (dxz + dyz)/2 − dz² is −0.01, with z along the axis of Vzz; Cu5's d orbitals hold 9.68 electrons, and dxy + dx²−y² − (dxz + dyz)/2 − dz² is −0.01, with z along the axis of Vzz; Cu6's d orbitals hold 9.69 electrons, and dxy + dx²−y² − (dxz + dyz)/2 − dz² is −0.01, with z along the axis of Vzz. These counts move charge from anions to cations, so they compare only between sites with like neighbours, and to about 0.03 electron. A positive imbalance makes Vzz more positive, but uneven p orbitals, which aren't counted, often outweigh it.", "Vzz at other sites: Ge1 −9.62, Ge2 +5.72, Ge3 −8.78, Ge4 −10.1, Ge5 −10.1, Ge6 +3.78, Ge7 −8.22.", "At another element's site that isn't called unsure, a coarser mesh of k-points may change the gradient by up to a quarter, or by 0.04 × 10²¹ V/m² where it is small."]}, "run_times": {"this_property": ["r²SCAN single point with electric field gradients, 2 runs (27 atoms): 55 s (288 k-points) and 63 s (144 k-points) on 16 vCPUs.", "r²SCAN single point (27 atoms, 240 k-points): 77 s on 16 vCPUs (AMD EPYC).", "Together these used 52 vCPU-minutes."]}}